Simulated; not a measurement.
{"formula": "Rb3Ac2BiS6", "space_group": "C2/m", "property": "point defect", "of": {"defect": "Pb on Bi's site"}, "method": {"name": "HSE06 supercell at one k-point, with the atoms held where r²SCAN+rVV10 left them after a search in PBEsol, and corrected for its size", "program": "VASP 6.6.1, with our DFT code for the band gap and the permittivities, and pydefect 0.10.1 for the correction", "known_error": "Only two deep acceptors' levels were checked, which were 0.06 and 0.13 eV deeper than measured; it binds localised holes less deeply than our study in r²SCAN, by up to 2 eV in the widest gaps."}, "notes": ["Charges from +1 to −1 were calculated, in a supercell of 48 atoms whose images lie 11.8 Å apart. There, at one mean-value k-point, away from Γ, VASP relaxed nine defect structures with PBEsol, and then, with r²SCAN+rVV10, the best at each charge that the defect held. A relaxation stops, often at its first step in the second functional, once it is predicted to gain under 4 meV more in the first or 8 meV in the second, and that gain is counted. One that runs out of steps may have up to 50 meV left. The size correction (after Kumagai and Oba) uses a static permittivity of 9 to 22 by axis.", "Spin–orbit coupling is left out, and could move a level in the 6p shell of Pb by half an eV or more, though hardly one in its 6s shell.", "Only the nearest neighbours are listed, so longer bonds may be left out.", "The remaining notes are on the crystal's structure and ground state.", "Without spin–orbit coupling, the gap in r²SCAN+rVV10 of a compound of Pb, Bi or Po can be far wider than the real one, as it is in PbTe and Bi₂Te₃.", "With spin–orbit coupling a gap in r²SCAN+rVV10 is usually too narrow, so it needn't be nearer the real one than the gap without."], "caution": "Some of these results are doubtful; see the notes after them.", "values": {"host_band_gap_eV": 3.76, "stable_charges": [1, 0, -1], "transition_levels": [{"charges": "+1/0", "above_valence_band_eV": 0.74, "below_conduction_band_eV": 3.02}, {"charges": "0/-1", "above_valence_band_eV": 0.74, "below_conduction_band_eV": 3.02}]}, "structure": {"cell": {"a": 7.508, "b": 13.004, "c": 8.04, "beta": 108.14}, "sites": [["Rb", "2a", 0, 0, 0], ["Rb", "4g", 0, 0.3337, 0], ["Bi", "2d", 0, 0.5, 0.5], ["Ac", "4h", 0, 0.1667, 0.5], ["S", "4i", 0.2467, 0, 0.7055], ["S", "8j", 0.2295, 0.3391, 0.7059]], "relaxed_in": "r²SCAN+rVV10", "starting_structure": "a calculated one from the Alexandria database"}, "ground_state": {"method": "r²SCAN+rVV10", "program": "our DFT code", "energy_above_hull_meV_per_atom": 3, "magnetic_order": "none"}, "notes_on_the_results": {"notes": ["VASP then ran HSE06 on four of the defect's structures and on the perfect cell, with the atoms held. Those are the states that were stable in r²SCAN or might become so, and the hybrid hasn't tested any other charge. The valence-band top is the perfect cell's highest level, moved by r²SCAN's step from its k-point to the true top, and the gap of 3.8 eV is HSE06's by our DFT code. These values leave out spin–orbit coupling, which narrows the ground state's gap by 0.53 eV.", "As the Fermi level rises through the gap, the defect's charge goes from +1 to 0, then −1. (+1/0) lies 0.74 eV above the valence-band top and 3.02 eV below the conduction-band bottom. (0/−1) lies 0.74 eV above the valence-band top and 3.02 eV below the conduction-band bottom.", "Counting from the valence-band top, the study from r²SCAN+rVV10's energies, in the same gap, has (+1/0) unsettled at 0.55 eV; (0/−1) at 0.94 eV. That study's energy at a charge of 0 isn't plain r²SCAN's, whose self-interaction tends to spread a carrier. The trapped hole's energy is taken from its orbital, as calculated in the same structure without that carrier.", "At a charge of −1, it has 6 S at 3.00 to 3.03 Å, where Bi had 6 S at 2.88 Å. At a charge of 0, with one unpaired electron and 89% of the atoms' spin on one Pb and six S, it has 6 S at 2.90 Å, where Bi had 6 S at 2.88 Å. At a charge of +1, it has 6 S at 2.77 Å, where Bi had 6 S at 2.88 Å.", "With self-interaction taken out, the study in r²SCAN traps a hole 0.94 eV from the valence-band top, at a charge of 0. Methods can differ by half an eV or more on such a carrier, even on one structure.", "The charge 0 is stable by only 0.01 eV, which is within this method's error, so it may not be stable at all. In such a compound of Bi, HSE06's gap may be too wide as well as too narrow, and the levels' depths err with it."]}, "run_times": {"this_property": ["Our DFT code, r²SCAN single point, 2 runs (12 atoms): 9 s (3×3×3 k-mesh) and 23 s (5×5×5 k-mesh) on 4 vCPUs (AMD EPYC).", "Our DFT code, r²SCAN single point with band energies, 3 runs (12 atoms, 3×3×3 k-mesh): from 13 s (bands at 75 k-points) to 14 s (bands at 78 k-points) on 16 vCPUs (AMD EPYC), summing to 40 s.", "Our DFT code, r²SCAN single point with band energies (12 atoms, 63 k-points, bands at 4 k-points): 28 s on 4 vCPUs (AMD EPYC).", "Our DFT code, HSE06 single point with band energies (12 atoms, 18 k-points, bands at 6 k-points): 3.9 min on 16 vCPUs (AMD EPYC).", "Our DFT code, r²SCAN DFPT Γ-point phonons, permittivity and Born charges with their ground state (12 atoms, 3×3×3 k-mesh, 4×4×4 k-mesh for the field's response in a reduced basis, 384-point k-mesh for the sum of the electric susceptibility): 3.8 min on 16 vCPUs (AMD EPYC).", "pydefect, finite-size charge corrections, 15 runs: 2 to 4 s each on 4 vCPUs, summing to 34 s.", "Its runs, timed or not, include those on the perfect crystal, and the semilocal search for the defect's structures."]}}